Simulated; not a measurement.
{"formula": "Hf2AuZn", "space_group": "P4/mmm", "property": "plasma frequency and Fermi velocity", "method": {"name": "r²SCAN", "program": "The DFT code and BoltzTraP2 26.3.1", "known_error": "In our tests on 28 metals, its plasma frequencies missed the measured ones by 13% in the median and were mostly too high, most of all in the magnets Fe and FeSn, at 1.7 and 2.6 times the measured."}, "notes": ["BoltzTraP2 interpolated the bands from 252 irreducible k-points. The sums over the Fermi surface are at 300 K, without spin–orbit coupling. The plasma frequency is Drude's, unscreened. All electrons are taken to have one mean free path λ, which isn't calculated. Correlations that make electrons heavier are left out.", "These are the figures of the magnetic order that is given, and can change much with that order."], "caution": "The crystal's structure or ground state is in some doubt; see the notes after the results.", "structure": {"cell": {"a": 4.329, "c": 3.962}, "sites": [["Hf", "2e", 0, 0.5, 0.5], ["Au", "1a", 0, 0, 0], ["Zn", "1c", 0.5, 0.5, 0]], "relaxed_in": "r²SCAN", "starting_structure": "a calculated one from the Alexandria database"}, "values": {"plasma_frequency_eV": 5.46, "rms_fermi_velocity_1e5_m_per_s": 5.95, "resistivity_times_mean_free_path_1e-16_ohm_m2": 10.2, "lowest_plasma_frequency_eV": 5.02, "highest_plasma_frequency_eV": 5.67, "resistivity_times_mean_free_path_along_best_axis_1e-16_ohm_m2": 9.13, "resistivity_times_mean_free_path_along_worst_axis_1e-16_ohm_m2": 13.1, "spin_polarisation_of_current_percent": -1}, "ground_state": {"method": "r²SCAN", "program": "dft", "energy_above_hull_meV_per_atom": 103, "magnetic_order": "ferromagnetic", "kind_of_order_is_decided_in_this_method": false}, "notes_on_the_results": {"notes": ["The plasma frequency is 5.67 eV in the ab plane and 5.02 along c, with a root mean square of 5.46.", "The resistivity times λ is 9.13 × 10⁻¹⁶ Ω m² in the ab plane and 13.1 along c, with a harmonic mean of 10.2.", "The mean plasma frequency is 3.85 eV for the majority spin and 3.87 eV for the minority spin, which add in squares. In these sums the two spins have 0.32 and 0.28 states per eV and atom, with root-mean-square velocities of 5.73 and 6.19 × 10⁵ m/s. With one relaxation time, the current's spin polarisation is 1%, in favour of the minority spin.", "The remaining notes are on the crystal's structure and ground state.", "The magnetic order is undecided, since the lowest states are too close to rank with confidence. DFT often gives a metal weak moments that the real one lacks, so this one's may not be real."]}, "run_times": {"this_property": ["r²SCAN single point with band energies, 3 runs (4 atoms, 2,880 k-points, spin-polarised): from 9 s (bands at 105 k-points) to 31 s (bands at 252 k-points) on 16 vCPUs, summing to 53 s.", "BoltzTraP2, band interpolation and Boltzmann transport, 2 runs (4 atoms, 11 bands): 16 s (105 irreducible k-points) and 18 s (252 irreducible k-points) on 4 vCPUs (AMD EPYC).", "Together these used 16 vCPU-minutes."]}}